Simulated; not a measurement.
{"formula": "Mg2Al", "space_group": "Cmcm", "property": "relaxed structure and formation energy", "method": {"name": "r²SCAN", "program": "dft", "known_error": "On alloys and other crystals with few anions or none in our tests, it missed measured formation enthalpies by 0.05 eV per atom and volumes by 1.5% on average. Its competing phases and elements may have used any of our builds. Put on one zero, their energies agreed within 0.13 meV per atom in nine of ten, but about one magnetic run in fifty ended in another state."}, "notes": ["A learned potential took the relaxation's first steps, and DFT finished it. No distortion of lower symmetry was looked for, except any that an order of spins or orbitals brings, so the crystal may be unstable against one.", "The hull is built from a list of measured and predicted phases of these elements, in the same method. Most of those were relaxed by a learned potential and then loosely by DFT, which in a few left the potential's cell as it was.", "The states at the Fermi level are averaged over about 0.1 eV.", "A label such as Mg1 counts that element's sites, in the structure's order.", "The formation energy is relative to hcp Mg and fcc Al."], "structure": {"cell": {"a": 3.039, "b": 16.018, "c": 4.947}, "sites": [["Mg", "4c", 0, 0.1046, 0.25], ["Mg", "4c", 0, 0.7844, 0.25], ["Al", "4c", 0, 0.4486, 0.25]], "relaxed_in": "r²SCAN", "before_relaxation": {"source": "a calculated one from the Open Quantum Materials Database", "space_group": "Cmcm", "cell": {"a": 3.073, "b": 15.962, "c": 5.004}, "sites": [["Mg", "4c", 0, 0.1043, 0.25], ["Mg", "4c", 0, 0.7833, 0.25], ["Al", "4c", 0, 0.4478, 0.25]]}}, "values": {"formation_energy_eV_per_atom": 0.026, "energy_above_hull_meV_per_atom": 41, "cohesive_energy_eV_per_atom": 2.31, "band_gap_eV": 0.0, "states_at_fermi_level_per_eV_per_atom": 0.43, "unenhanced_sommerfeld_coefficient_mJ_per_K2_per_mol_of_atoms": 1.02, "density_g_per_cm3": 2.09, "volume_Å3_per_atom": 20.07, "magnetic_order": "none", "dimensions_of_bonding": 3, "is_polar": false, "nearest_neighbours_Å": {"Mg–Al": 2.93}, "neighbours": {"Mg1": "6 Al (2 at 2.93 and 4 at 3.03 Å) and 6 Mg (2 at 3.04, 2 at 3.05 and 2 at 3.26 Å) [anticuboctahedron]", "Mg2": "2 Al at 3.04 Å and 10 Mg at 3.04 to 3.26 Å [anticuboctahedron]", "Al": "8 Mg (2 at 2.93, 4 at 3.03 and 2 at 3.04 Å) and 4 Al (2 at 2.97 and 2 at 3.04 Å) [anticuboctahedron]"}, "lowest_mixture_of_other_formulas": [{"formula": "Mg3Al2", "space_group": "P4_132", "share_of_atoms": 0.833, "formation_energy_eV_per_atom": -0.018, "structure_is_from": "OQMD"}, {"formula": "Mg", "share_of_atoms": 0.167}], "energy_above_that_mixture_meV_per_atom": 41}, "notes_on_the_results": {"notes": ["Another structure of this formula, one built by analogy with a form of Mg₂In, in space group P-62m, lies 13 meV per atom below the crystal. That structure has a formation energy of 0.012 eV per atom and 20.3 Å³ per atom, and is listed with 9 atoms in its primitive cell. On its own mesh of k-points, that structure's gap is zero in r²SCAN.", "No lower state came from starting with parallel or opposed spins."]}, "run_times": {"relaxation_and_ground_state": ["The learned potential PET-MAD, first guess at the structure, which DFT may not use (6 atoms): 8 s on 4 vCPUs (Intel Xeon).", "r²SCAN single point, 7 runs: from 5 s (6 atoms, 288 k-points, light settings) to 17 s (12 atoms, 144 k-points, spin-polarised, light settings) on 4 vCPUs (Intel Xeon), summing to 79 s.", "r²SCAN single point, 3 runs (12 atoms, 144 k-points, spin-polarised, light settings): 3 to 11 s each on 16 vCPUs, summing to 22 s.", "r²SCAN relaxation (6 atoms, 336 k-points, 9 steps): 25 s on 4 vCPUs (Intel Xeon).", "r²SCAN relaxation (6 atoms, 864 k-points, 6 steps): 5 s on 16 vCPUs (AMD EPYC).", "r²SCAN single point with band energies (6 atoms, 360 k-points, bands at 319 k-points): 5 s on 16 vCPUs (AMD EPYC).", "Together these used 16 vCPU-minutes."]}}